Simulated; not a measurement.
{"material": "amorphous Ge₁₆Se₈₄", "nominal_atomic_percent": {"Ge": 16.0, "Se": 84.0}, "how_its_cells_were_made": "A learned potential (a NEP) cooled 6 melts of about 100 atoms (starting temperature 1200 K) at 0.7 K/ps, under 0.3 GPa, and another, PET-MAD, annealed them. VASP, in r²SCAN+rVV10 without spin, then relaxed each glass's atoms and volume at 0 K. The melts were cooled under a load, which was chosen to bring six trial glasses near their measured densities. So fast a quench leaves more disorder than a real glass has, and the composition may really crystallise or unmix.", "cell": "Number 6 of 6. One cell's values scatter about the glass's.", "atoms_in_the_cell": {"Ge": 16, "Se": 84}, "structure": {"method": "A learned potential's quench, last relaxed in r²SCAN+rVV10 by our DFT code.", "cubic_cell_side_angstrom": 14.573, "positions_angstrom": {"Ge": [[2.77, 2.6, 1.52], [4.99, 2.5, 13.38], [3.4, 12.11, 6.78], [0.28, 5.74, 4.96], [11.81, 1.46, 13.59], [0.88, 10.7, 13.08], [13.8, 7.99, 11.06], [10.76, 3.92, 0.5], [8.7, 11.68, 12.91], [4.99, 0.02, 1.39], [5.53, 10.76, 11.48], [10.8, 6.76, 9.39], [10.14, 6.02, 2.58], [8.76, 8.98, 11.7], [4.88, 5.07, 10.83], [0.47, 9.15, 5.13]], "Se": [[8.63, 0.87, 3.55], [2.85, 12.04, 13.12], [4.87, 10.69, 7.99], [3.43, 11.2, 4.55], [4.19, 1.67, 10.02], [0.85, 2.4, 5.11], [8.75, 3.39, 8.59], [10.17, 10.42, 5.54], [1.17, 11.82, 7.59], [13.5, 3.8, 5.18], [4.27, 10.12, 13.42], [6.56, 3.93, 7.91], [13.33, 7.53, 5.41], [14.16, 11.09, 4.09], [7.08, 13.28, 8.64], [0.87, 9.3, 0.44], [2.76, 0.37, 0.65], [8.29, 9.57, 13.96], [9.46, 6.94, 7.42], [10.83, 14.22, 12.41], [14.5, 3.46, 14.29], [0.42, 1.25, 10.66], [13.77, 0.22, 7.23], [5.32, 6.19, 4.45], [3.85, 6.83, 12.06], [11.15, 3.59, 12.76], [10.14, 10.84, 11.18], [6.72, 8.98, 10.46], [12.22, 5.45, 1.6], [12.71, 1.29, 10.19], [8.63, 13.16, 3.06], [4.04, 14.39, 7.06], [6.85, 9.5, 4.3], [13.17, 12.4, 0.8], [7.43, 7.18, 4.62], [7.83, 10.46, 6.17], [2.29, 8.13, 3.93], [4.18, 2.73, 3.45], [14.21, 1.25, 13.58], [6.34, 14.22, 6.55], [4.78, 0.45, 3.71], [6.52, 1.45, 0.28], [3.06, 3.74, 10.03], [4.54, 7.5, 1.1], [8.67, 4.9, 1.03], [12.63, 13.8, 9.04], [11.85, 4.61, 9.45], [6.77, 12.71, 12.02], [1.23, 9.5, 7.37], [12.22, 9.15, 2.69], [3.81, 11.46, 10.01], [10.97, 12.17, 6.82], [13.99, 5.22, 8.74], [9.62, 6.79, 11.49], [6.42, 12.41, 3.44], [1.18, 6.34, 2.84], [0.46, 5.94, 10.71], [11.07, 1.66, 1.25], [0.32, 7.27, 13.99], [9.51, 4.6, 4.44], [5.54, 12.28, 1.26], [3.54, 4.07, 14.41], [6.11, 5.97, 9.0], [0.49, 3.16, 1.98], [5.07, 5.43, 2.26], [6.45, 3.81, 12.06], [13.59, 12.16, 13.06], [3.65, 0.91, 12.18], [1.93, 3.23, 7.01], [10.76, 5.21, 6.29], [9.11, 14.32, 9.03], [1.22, 0.55, 8.42], [12.36, 8.53, 9.24], [11.26, 14.11, 5.5], [5.59, 7.39, 13.59], [9.63, 13.36, 14.31], [2.27, 5.5, 6.28], [1.63, 12.36, 3.65], [0.93, 9.64, 10.98], [9.27, 0.76, 5.82], [10.0, 8.35, 3.03], [8.76, 1.73, 10.26], [12.72, 7.6, 13.14], [11.38, 11.02, 1.3]]}}, "density": {"method": "The volume that VASP's r²SCAN+rVV10 gave after the learned potential's quench.", "known_error": "It was about 4% under the measured density in 32 chalcogenide glasses and films.", "g_per_cm3": 4.18}, "thermal_conductivity": {"method": "Calculated by the harmonic theory of Allen and Feldman, in r²SCAN+rVV10 without spin, by our plane-wave PAW DFT code. That relaxed the cell's atoms again at its volume, to 0.003 eV/Å, and found its force constants by perturbation theory, at 300 eV and Γ. They were interpolated to 4×4×4 wavevectors, with the long-ranged forces of the Born charges. A mode's diffusivity sums its couplings to the others by the heat flux, and we gave that sum's delta function a Gaussian's standard deviation of 0.37 meV, which is four spacings of the lower half of the modes. The modes have Bose–Einstein statistics, and the structure is frozen at every temperature. Anharmonicity, the long free paths of sound waves, any electrons' heat and a film's interfaces are left out.", "known_error": "It usually reads low, and it failed its check on changes. For about 35 chalcogenide glasses and films at room temperature, it gave a median of about 0.75 of the measured value, and 0.6 to 1.15 for eight in ten. Most bulk selenides read about 0.7, as did Ge₂Sb₂Te₅, the best-measured film, while one laboratory's films and two Te-rich glasses mostly read high. It followed the changes among bulk Ge–Ga–Se glasses, but among like tellurides it did worse than assuming none. Other temperatures are unchecked, and many such glasses soften or crystallise below 600 K.", "at_300_k_w_per_m_k": 0.126, "along_x_y_and_z_at_300_k_w_per_m_k": [0.12, 0.129, 0.128], "by_temperature_w_per_m_k": {"100 K": 0.114, "150 K": 0.121, "200 K": 0.124, "250 K": 0.125, "300 K": 0.126, "400 K": 0.127, "500 K": 0.127, "600 K": 0.127}}, "dielectric_response": {"method": "Perturbation theory in r²SCAN+rVV10 by our DFT code, on one shifted k-point, with the ions' part from the harmonic modes at Γ. One soft mode can dominate that part in a cell.", "known_error": "These weren't checked against measurements, and defect levels in a quenched cell's gap can inflate them. In 99 chalcogenide cells the electronic constant was a median 6% above that of a method in VASP, and the static one 9%.", "electronic_dielectric_constant": 6.77, "static_dielectric_constant": 8.76, "mean_born_charges_e": {"Ge": 2.31, "Se": -0.44}}, "run_times": ["r²SCAN+rVV10 relaxation, perturbation theory with a field and Allen–Feldman sums in our DFT code (100 atoms): 1,088 s on 16 vCPUs (AMD EPYC)."]}